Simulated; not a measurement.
{"formula": "Ti6SnBi2", "space_group": "P-62m", "property": "Bader charges", "method": {"name": "r²SCAN, with Bader's analysis of the density", "program": "our DFT code", "known_error": "In our tests on over 100 crystals, our DFT code's and VASP's mean charges of an element differed by 0.01 e in the median, and by about 0.3 e at most, in perchlorates, where our DFT code's match a calculation with all the electrons."}, "notes": ["A Bader charge is not an oxidation state: in a salt it's usually smaller, and in an alloy it also counts how the atoms share the space.", "Our own script averages the atoms' charges, and gives any maximum of the density on a bond between two like atoms of a non-metal or metalloid to those atoms.", "Electrons between the atoms, as in an electride, count as an atom's unless the density has a maximum there.", "The values leave out spin–orbit coupling."], "structure": {"cell": {"a": 7.278, "c": 3.89}, "sites": [["Ti", "3f", 0.397, 0, 0], ["Ti", "3g", 0.7521, 0, 0.5], ["Sn", "1a", 0, 0, 0], ["Bi", "2d", "1/3", "2/3", 0.5]], "relaxed_in": "r²SCAN", "starting_structure": "a calculated one from the Alexandria database"}, "values": {"mean_charges_e": {"Ti": 0.95, "Sn": -2.17, "Bi": -1.77}, "mean_basin_volumes_Å3": {"Ti": 14.0, "Sn": 29.2, "Bi": 32.7}}, "ground_state": {"method": "r²SCAN", "program": "our DFT code", "energy_above_hull_meV_per_atom": 99, "magnetic_order": "none"}, "run_times": {"this_property": ["Our DFT code, r²SCAN single point with Bader charges (9 atoms, 637 k-points): 46 s on 4 vCPUs (Intel Xeon)."]}}